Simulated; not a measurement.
{"formula": "Rb2CuAuBr6", "space_group": "I4/mmm", "property": "Bader charges", "method": {"name": "r²SCAN+rVV10, with Bader's analysis of the density", "program": "our DFT code", "known_error": "In our tests on over 100 crystals, our DFT code's and VASP's mean charges of an element differed by 0.01 e in the median, and by about 0.3 e at most, in perchlorates, where our DFT code's match a calculation with all the electrons."}, "notes": ["Sites are numbered by element in the order of the structure's list, and are given only where an element's atoms differ by 0.05 e or more.", "A Bader charge is not an oxidation state: in a salt it's usually smaller, and in an alloy it also counts how the atoms share the space.", "Our own script averages the atoms' charges, and gives any maximum of the density on a bond between two like atoms of a non-metal or metalloid to those atoms.", "The values leave out spin–orbit coupling.", "The remaining notes are on the crystal's structure and ground state.", "r²SCAN+rVV10 puts Cu's and Ag's filled d levels too high, so such a compound's gap is typically 1 to 2 eV too narrow, and can close."], "structure": {"cell": {"a": 7.419, "c": 10.958}, "sites": [["Rb", "4d", 0, 0.5, 0.25], ["Cu", "2a", 0, 0, 0], ["Au", "2b", 0, 0, 0.5], ["Br", "4e", 0, 0, 0.2115], ["Br", "8h", 0.2619, 0.2619, 0]], "relaxed_in": "r²SCAN+rVV10", "starting_structure": "a calculated one from the Open Quantum Materials Database"}, "values": {"mean_charges_e": {"Rb": 0.88, "Cu": 0.67, "Au": 0.47, "Br": -0.48}, "charges_of_unlike_sites_e": {"Br1": -0.58, "Br2": -0.43}, "mean_basin_volumes_Å3": {"Rb": 29.8, "Cu": 12.5, "Au": 20.2, "Br": 34.9}}, "ground_state": {"method": "r²SCAN+rVV10", "program": "our DFT code", "energy_above_hull_meV_per_atom": 0, "magnetic_order": "none"}, "run_times": {"this_property": ["Our DFT code, r²SCAN+rVV10 single point with Bader charges (10 atoms, 5×5×5 k-mesh): 26 s on 4 vCPUs (Intel Xeon)."]}}